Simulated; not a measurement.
{"formula": "AcGaAlH", "space_group": "P3m1", "property": "refractive index and optical absorption", "method": {"name": "r²SCAN by independent particles, moved to HSE06's gap, without excitons, local fields, phonons or spin–orbit coupling", "program": "dft", "known_error": "In our tests on 54 crystals with direct gaps over 1.2 eV, it missed the refractive index measured below the gap by 3% on average, while Abbe numbers were about a quarter too high, and absorption near the edge was often only half the measured."}, "caution": "Some of these results are doubtful; see the notes after them.", "values": {"refractive_index_at_long_wavelengths": 5.02, "electronic_permittivity": 25.2, "refractive_index_at_589_nm": 4.1, "refractive_index_at_589_nm_by_polarisation": {"across c": 4.44, "along c": 3.32}, "birefringence_at_long_wavelengths": 0.013, "birefringence_at_589_nm": 1.118, "abbe_number": null, "onset_of_direct_absorption_at_1_per_μm_eV": 1.03, "onset_above_band_gap_eV": 0.76, "onset_of_direct_absorption_at_10_per_μm_eV": 1.13, "direct_absorption_at_589_nm_per_μm": 74, "efficiency_of_an_ideal_solar_cell_0.5_μm_thick_by_direct_absorption_percent": 2.3}, "structure": {"cell": {"a": 4.402, "c": 4.746}, "sites": [["Ac", "1a", 0, 0, 0], ["Ga", "1b", "1/3", "2/3", 0.4674], ["Al", "1c", "2/3", "1/3", 0.5178], ["H", "1c", "2/3", "1/3", 0.8989]], "relaxed_in": "r²SCAN", "starting_structure": "a calculated one from the Alexandria database"}, "ground_state": {"method": "r²SCAN", "program": "dft", "energy_above_hull_meV_per_atom": 0, "magnetic_order": "none"}, "notes_on_the_results": {"notes": ["Every transition is moved up by 0.13 eV, which makes the least direct gap 1.02 eV, as in HSE06. The band gap in HSE06 is 0.27 eV, and without phonons nothing is absorbed between the two.", "The transition across r²SCAN's least direct gap, at K, is allowed: its Kane energy 2|p|²/m is 1.09 eV, as a mean over polarisations (1.6 across c and 0.00 along c).", "The polarisations' onsets lie close together: their spread, from where one reaches 1 per μm to where all do, is 0.04 eV.", "Up to 8 eV, the mean ε₂, smoothed by 0.1 eV, has peaks of 37 at 1.5 eV and 4.2 at 6.7 eV.", "Light of 589 nm lies above the direct gap, so the index there is the real part of a complex one, which we haven't tested and which can change fast with the wavelength. The mean index doesn't rise from 656 nm to 486, where it is 4.92 and 3.40, so it has no Abbe number.", "Sunlight (AM1.5G) offers 69.0 mA/cm² above the band gap of 0.27 eV, of which a film 500 nm thick on a mirror, with no reflection at its front, absorbs 46.5 by direct transitions. With only the radiative loss of a perfect absorber with that gap, a film's efficiency would be 2.3%. With so indirect a gap a real film also absorbs with a phonon's help, as silicon does, and could be far more efficient.", "Spin–orbit coupling, which is left out, narrows the least direct gap by 0.07 eV, and may move the onsets by as much.", "The onsets share the error of HSE06's gap. In our tests on 27 semiconductors to which it gave under 1 eV, HSE06 missed the measured gap by 0.2 eV on average.", "The remaining notes are on the crystal's structure and ground state.", "In r²SCAN, a gap as narrow as this crystal's is often half the real one, or less."]}, "run_times": {"this_property": ["HSE06 single point with band energies (4 atoms, 180 k-points, bands at 5 k-points): 15 s on 16 vCPUs (AMD EPYC).", "r²SCAN single point with independent-particle optics, 2 runs (4 atoms, 486 k-points): 10 s (1 k-point for the optics, 19 empty bands) and 4.6 min (29 empty bands, k·p interpolation between the k-points) on 4 vCPUs (AMD EPYC).", "Together these used 23 vCPU-minutes."]}}